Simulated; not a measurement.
{"formula": "LaAg2Zn9", "space_group": "R-3m", "property": "optical response and colour of a metal", "method": {"name": "r²SCAN", "program": "dft", "known_error": "In our tests on 21 metals, its reflectance near 633 nm missed the measured one by 4 percentage points in the median, but by 19 to 28 in copper, TiN and AuAl₂, and in an earlier test by 38 in VN."}, "notes": ["The spectrum is that of independent particles, without local fields or spin–orbit coupling. The free electrons' damping isn't calculated, but taken as 0.1 eV. The transitions between bands are smeared by 0.1 eV, and their lifetimes, which would smooth peaks and dips, are left out.", "A reflectance is a flat surface's at normal incidence, and the colour is that of its mirror reflection in daylight. They and ε are means over polarisations. The film is free-standing and has that mean ε, and the sunlight is AM1.5G. The sphere is far smaller than the wavelength, and a value for a range is a mean over photon energy.", "r²SCAN misplaces the f levels of La, so the transitions from or to them are unreliable.", "The lowest plasmon is taken as the first energy at which ε₁ rises through zero with an ε₂ under 2, or under 5 if that zero is sharp. The strongest peak of energy loss can lie far higher. Over 8 eV ε₁ often grazes zero, so the plasmon can be many eV wide, and another zero could have counted. Its energy hasn't been tested against measurement."], "values": {"unscreened_plasma_energy_of_free_electrons_eV": 4.13, "least_unscreened_plasma_energy_over_polarisations_eV": 3.67, "polarisation_of_plasmon_and_onset": "across c", "lowest_plasmon_eV": 11.98, "interband_onset_eV": null, "reflectance_percent": {"450 nm": 67, "550 nm": 68, "633 nm": 67, "650 nm": 67}, "permittivity_at_633_nm": {"ε1": -7.8, "ε2": 39}, "interband_ε2": {"0.5 eV": 69, "0.75 eV": 45, "1 eV": 48, "1.25 eV": 43, "1.5 eV": 38, "2 eV": 37, "3 eV": 15, "5 eV": 4.7}, "plasmonic_quality_−ε1/ε2_at_633_nm": 0.2, "colour_CIELAB": {"L*": 86, "a*": -2, "b*": 1, "C*": 2}, "sunlight_absorbed_by_an_opaque_piece_percent": 34, "daylight_through_a_10_nm_film_percent": 12, "width_of_hyperbolic_range_eV": 0.0, "absorption_of_a_small_sphere_in_water_um2_per_um3": {"400 to 700 nm": 10, "700 to 1350 nm": 3.3}, "mean_interband_ε2_from_800_to_2500_nm": 47}, "structure": {"cell": {"a": 5.232, "c": 24.933}, "sites": [["La", "3a", 0, 0, 0], ["Ag", "6c", 0, 0, 0.1373], ["Zn", "3b", 0, 0, 0.5], ["Zn", "6c", 0, 0, 0.3337], ["Zn", "18h", 0.1634, 0.8366, 0.2456]], "relaxed_in": "r²SCAN", "starting_structure": "a calculated one from the Alexandria database"}, "ground_state": {"method": "r²SCAN", "program": "dft", "energy_above_hull_meV_per_atom": 69, "magnetic_order": "none"}, "notes_on_the_results": {"notes": ["The free electrons' plasma energy is 4.13 eV (4.3 across c and 3.7 along c). The plasmon is given for light polarised across c, where the crystal conducts best. That polarisation's ε₁ first rises through zero at 0.88 eV, but with an ε₂ of 50 that is too damped to count as a plasmon. The lowest zero that is sharp, or has little loss, is the plasmon at 11.98 eV.", "For light polarised across c, the ε₂ of the transitions between bands is already over 1 at 0.3 eV, the lowest energy that is looked at, so no onset is given. A clear window, in which it stays under 1 just above the plasmon, is looked for only where the plasmon lies under 5 eV.", "The absorption of a small sphere of it in water has no strong, clear peak between 0.5 and 5 eV, but rises to 97 μm² per μm³ by 5 eV. The sphere's plasmon needs ε₁ near −3.5 and a small ε₂.", "From 1.02 eV to 1.42 eV, ε₁ is negative for one polarisation and positive for another, and that is the widest of several such stretches. But to count as hyperbolic it has to be larger in size than ε₂ in both, and no such range is 0.05 eV wide. Within that stretch it comes nearest at 1.24 eV, where ε is −4.1 + 42i across c and 20 + 49i along c."]}, "run_times": {"this_property": ["r²SCAN single point with independent-particle optics (12 atoms, 338 k-points, 169-point k-mesh for the optics, 151 bands, k·p interpolation between the k-points): 1.8 min on 4 vCPUs (Intel Xeon)."]}}